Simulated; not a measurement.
{"formula": "Y2Bi", "space_group": "I4/mmm", "property": "orbital make-up of the electronic states", "method": {"name": "r²SCAN+rVV10, with Löwdin's projections of the states", "program": "our DFT code", "known_error": "In our tests on 61 crystals, our DFT code and VASP agreed within 0.05 eV on a centre and 1 point on a share nine times in ten, but another choice of orbitals often changes a share by 10 to 60% of itself, and typically moves a centre by 0.1 eV, or by 0.3 for an early metal's d and 0.7 for a metal's p."}, "notes": ["Our DFT code projects the states on free atoms' orbitals, made orthogonal by Löwdin's method, and our own script averages over energy, so counts and shares are approximate.", "A shell's centre is the mean energy of the middle 80% of its filled states, over all its element's atoms, and its marks are the means around their 10% and 90% points. Its count includes its share of the bonds, so a formally empty shell has one too.", "Energies are from the Fermi level, and states are counted down to −17 eV. A shell may have gaps between its marks, so its centre is a mean and needn't be a level. Weight in a distant band can pull a mark far out, and the centre too.", "Densities of states are of both spins, and are converged to about 5%, except beside narrow peaks and in dips. Those at the Fermi level are averaged over about 0.1 eV, so beside a steep edge they take in its tail.", "The rest of the states lies in shells that aren't named, such as most elements' outer s, or in no orbital, as between the atoms. Most metals' empty p shells aren't projected on, so their neighbours' counts and shares take in part of that weight.", "The d shell of Y is wide enough to take in part of the neighbours' states, so its weight in the filled states and at the Fermi level can be too high.", "These states are calculated without spin–orbit coupling, which would split Bi 6p.", "The remaining notes are on the crystal's structure and ground state.", "r²SCAN+rVV10 can give a metal moments that are too large, or that the real one lacks, and can choose the wrong order."], "caution": "The crystal's structure or ground state is in some doubt; see the notes after the results.", "values": {"filled_shells": {"Y 4d": {"electrons_per_atom": 2.1, "centre_eV": -1.69, "lower_mark_eV": -5.6, "upper_mark_eV": -0.2}, "Bi 6s": {"electrons_per_atom": 1.6, "centre_eV": -11.51, "lower_mark_eV": -11.8, "upper_mark_eV": -11.0}, "Bi 6p": {"electrons_per_atom": 3.8, "centre_eV": -3.14, "lower_mark_eV": -4.4, "upper_mark_eV": -2.1}}, "states_at_the_fermi_level_per_eV_per_atom": 0.79, "mean_states_per_eV_per_atom_in_ranges_from_the_fermi_level": {"−1.5 to 0 eV": 0.62, "−0.3 to 0 eV": 0.74, "0 to 0.3 eV": 0.84, "0 to 1.5 eV": 0.76}, "shares_at_the_fermi_level_percent": {"Y 4d": 88, "Bi 6p": 3, "the rest": 9}, "states_at_the_fermi_level_per_eV_per_atom_of_its_element": {"Y 4d": 1.05, "Bi 6s": 0.009, "Bi 6p": 0.067}}, "structure": {"cell": {"a": 4.519, "c": 17.237}, "sites": [["Y", "4c", 0, 0.5, 0], ["Y", "4e", 0, 0, 0.1778], ["Bi", "4e", 0, 0, 0.3617]], "relaxed_in": "r²SCAN+rVV10", "starting_structure": "a calculated one, made by putting other elements into a structure from the Materials Project or the Crystallography Open Database and relaxing it with the learned potential PET-OMat"}, "ground_state": {"method": "r²SCAN+rVV10", "program": "our DFT code", "energy_above_hull_meV_per_atom": 28, "magnetic_order": "ferromagnetic"}, "notes_on_the_results": {"notes": ["Within 1.5 eV of the Fermi level the density of states, per eV and atom and averaged over about 0.1 eV, is highest (0.89) at −0.35 eV. Within 1.5 eV of the Fermi level it is lowest (0.34) at −1.45 eV.", "The remaining notes are on the crystal's structure and ground state.", "Another structure of this formula, one from OQMD in space group P4/nmm, lies 27 meV per atom below the crystal."]}, "run_times": {"this_property": ["Our DFT code, r²SCAN+rVV10 single point with density of states (6 atoms, 8×8×8 k-mesh, 15×15×15 k-mesh for the density of states, spin-polarised): 41 s on 16 vCPUs (AMD EPYC)."]}}